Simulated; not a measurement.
{"formula": "KMgInBr6", "space_group": "P-31c", "property": "orbital make-up of the electronic states", "method": {"name": "r²SCAN+rVV10, with Löwdin's projections of the states", "program": "our DFT code", "known_error": "In our tests on 61 crystals, our DFT code and VASP agreed within 0.05 eV on a centre and 1 point on a share nine times in ten, but another choice of orbitals often changes a share by 10 to 60% of itself, and typically moves a centre by 0.1 eV, or by 0.3 for an early metal's d and 0.7 for a metal's p."}, "notes": ["Our DFT code projects the states on free atoms' orbitals, made orthogonal by Löwdin's method, and our own script averages over energy, so counts and shares are approximate.", "A shell's centre is the mean energy of the middle 80% of its filled states, over all its element's atoms, and its marks are the means around their 10% and 90% points. Its count includes its share of the bonds, so a formally empty shell has one too.", "Energies are from the valence-band top, and states are counted down to −17 eV. A shell may have gaps between its marks, so its centre is a mean and needn't be a level. Weight in a distant band can pull a mark far out, and the centre too.", "The shares of the highest filled and the lowest empty state are means over any states that are degenerate with them. Those within 0.3 eV can differ, since a flatter band nearby can outweigh that state.", "The rest of the states lies in shells that aren't named, such as most elements' outer s, or in no orbital, as between the atoms. Most metals' empty p shells aren't projected on, so their neighbours' counts and shares take in part of that weight.", "These states are calculated without spin–orbit coupling, which would split Br 4p and In 5p.", "The remaining notes are on the crystal's structure and ground state.", "The gap of a halide in r²SCAN+rVV10 is typically 25 to 35% too narrow, by our tests."], "structure": {"cell": {"a": 6.906, "c": 14.037}, "sites": [["K", "2b", 0, 0, 0], ["Mg", "2c", "1/3", "2/3", 0.25], ["In", "2d", "2/3", "1/3", 0.25], ["Br", "12i", 0.0018, 0.3698, 0.1399]], "relaxed_in": "r²SCAN+rVV10", "starting_structure": "a calculated one from the Alexandria database"}, "values": {"filled_shells": {"K 3p": {"electrons_per_atom": 6.0, "centre_eV": -11.63, "lower_mark_eV": -11.7, "upper_mark_eV": -11.6}, "In 5s": {"electrons_per_atom": 0.9, "centre_eV": -5.37, "lower_mark_eV": -13.5, "upper_mark_eV": -4.5}, "In 5p": {"electrons_per_atom": 1.5, "centre_eV": null, "lower_mark_eV": null, "upper_mark_eV": -1.8}, "Br 4p": {"electrons_per_atom": 5.5, "centre_eV": -1.13, "lower_mark_eV": -2.9, "upper_mark_eV": -0.2}}, "shares_within_0.3_eV_of_the_valence_band_top_percent": {"Br 4p": 99, "the rest": 1}, "shares_within_0.3_eV_of_the_conduction_band_bottom_percent": {"In 5s": 48, "Br 4p": 41, "the rest": 11}, "shares_of_the_highest_filled_state_percent": {"Br 4p": 100}, "shares_of_the_lowest_empty_state_percent": {"In 5s": 43, "Br 4p": 31, "the rest": 25}}, "ground_state": {"method": "r²SCAN+rVV10", "program": "our DFT code", "energy_above_hull_meV_per_atom": 15, "magnetic_order": "none"}, "notes_on_the_results": {"notes": ["Part of In 5p lies far down, among the s bands, which pull its lower mark down to −13.6 eV, and can pull its centre too, which comes out at −6.13 eV, so neither is given as a value.", "The highest energy at which K 3p holds most of the states is −11.57 eV, and the next band begins 6.85 eV above that."]}, "run_times": {"this_property": ["Our DFT code, r²SCAN+rVV10 single point with density of states (18 atoms, 75 k-points, 400-point k-mesh for the density of states): 17 s on 16 vCPUs (AMD EPYC)."]}}